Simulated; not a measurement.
{"formula": "Mg2HfZn6", "space_group": "Immm", "property": "Bader charges", "method": {"name": "r²SCAN, with Bader's analysis of the density", "program": "our DFT code", "known_error": "In our tests on over 100 crystals, our DFT code's and VASP's mean charges of an element differed by 0.01 e in the median, and by about 0.3 e at most, in perchlorates, where our DFT code's match a calculation with all the electrons."}, "notes": ["Sites are numbered by element in the order of the structure's list, and are given only where an element's atoms differ by 0.05 e or more.", "A Bader charge is not an oxidation state: in a salt it's usually smaller, and in an alloy it also counts how the atoms share the space.", "Our own script averages the atoms' charges, and gives any maximum of the density on a bond between two like atoms of a non-metal or metalloid to those atoms.", "Electrons between the atoms, as in an electride, count as an atom's unless the density has a maximum there.", "The values leave out spin–orbit coupling."], "values": {"mean_charges_e": {"Mg": 1.53, "Hf": 1.18, "Zn": -0.71}, "charges_of_unlike_sites_e": {"Zn1": -0.97, "Zn2": -0.57}, "mean_basin_volumes_Å3": {"Mg": 6.3, "Hf": 16.2, "Zn": 19.8}}, "structure": {"cell": {"a": 2.949, "b": 7.517, "c": 13.326}, "sites": [["Mg", "4i", 0, 0, 0.3542], ["Hf", "2b", 0, 0.5, 0.5], ["Zn", "4g", 0, 0.3269, 0], ["Zn", "8l", 0, 0.1732, 0.1721]], "relaxed_in": "r²SCAN", "starting_structure": "a calculated one from the Alexandria database"}, "ground_state": {"method": "r²SCAN", "program": "our DFT code", "energy_above_hull_meV_per_atom": 113, "magnetic_order": "none"}, "run_times": {"this_property": ["Our DFT code, r²SCAN single point with Bader charges (9 atoms, 640 k-points): 49 s on 4 vCPUs (Intel Xeon)."]}}